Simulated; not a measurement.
{"formula": "Sr4Pd2Au", "space_group": "Cm", "property": "electric field gradients and quadrupole couplings", "method": {"name": "r²SCAN", "program": "our DFT code", "known_error": "These runs use's own PAW data, which differ from the ground state's."}, "notes": ["The gradients are for atoms at rest. Vzz is the tensor's principal value of largest size. A coupling is the size of eQVzz/h, for the isotope's tabulated quadrupole moment Q (Stone, IAEA, INDC(NDS)-0833, 2021). A site's number counts its element's sites in the structure's order.", "Spin–orbit coupling is left out, which can move the gradients at and beside Au. In our tests it moved some heavy elements' by next to nothing, and Bi's in Bi₂Se₃ by over half."], "caution": "Some of these results are doubtful; see the notes after them.", "values": {"sites": {"Sr1": {"Vzz_1e21_V_per_m2": -2.26, "asymmetry": 0.5, "isotope": "87Sr", "quadrupole_coupling_size_MHz": 16.7, "highest_NQR_line_MHz": 2.72}, "Sr2": {"Vzz_1e21_V_per_m2": -2.28, "asymmetry": 0.08, "isotope": "87Sr", "quadrupole_coupling_size_MHz": 16.8, "highest_NQR_line_MHz": 2.8}, "Sr3": {"Vzz_1e21_V_per_m2": 1.56, "asymmetry": 0.89, "isotope": "87Sr", "quadrupole_coupling_size_MHz": 11.5, "highest_NQR_line_MHz": 1.79}, "Sr4": {"Vzz_1e21_V_per_m2": -2.18, "asymmetry": 0.2, "isotope": "87Sr", "quadrupole_coupling_size_MHz": 16.1, "highest_NQR_line_MHz": 2.67}, "Sr5": {"Vzz_1e21_V_per_m2": 2.51, "asymmetry": 0.62, "isotope": "87Sr", "quadrupole_coupling_size_MHz": 18.5, "highest_NQR_line_MHz": 2.98}, "Sr6": {"Vzz_1e21_V_per_m2": 6.18, "asymmetry": 0.14, "isotope": "87Sr", "quadrupole_coupling_size_MHz": 45.6, "highest_NQR_line_MHz": 7.58}, "Pd1": {"Vzz_1e21_V_per_m2": 2.49, "asymmetry": 0.72, "isotope": "105Pd", "quadrupole_coupling_size_MHz": 39.7, "highest_NQR_line_MHz": 11.0}, "Pd2": {"Vzz_1e21_V_per_m2": 5.85, "asymmetry": 0.52, "isotope": "105Pd", "quadrupole_coupling_size_MHz": 93.4, "highest_NQR_line_MHz": 26.7}, "Pd3": {"Vzz_1e21_V_per_m2": 5.25, "asymmetry": 0.36, "isotope": "105Pd", "quadrupole_coupling_size_MHz": 83.8, "highest_NQR_line_MHz": 24.5}, "Au1": {"Vzz_1e21_V_per_m2": -8.3, "asymmetry": 0.24, "Vzz_axis": "towards a neighbouring Sr", "isotope": "197Au", "quadrupole_coupling_size_MHz": 110, "highest_NQR_line_MHz": 55.4}, "Au2": {"Vzz_1e21_V_per_m2": 15.5, "asymmetry": 0.47, "Vzz_axis": "at 87° to its shortest bond (to Pd)", "isotope": "197Au", "quadrupole_coupling_size_MHz": 205, "highest_NQR_line_MHz": 106}}}, "structure": {"cell": {"a": 12.243, "b": 9.331, "c": 8.274, "beta": 109.21}, "sites": [["Sr", "2a", 0, 0, 0], ["Sr", "2a", 0.0074, 0, 0.5146], ["Sr", "2a", 0.4942, 0, -0.0004], ["Sr", "2a", 0.504, 0, 0.5115], ["Sr", "4b", 0.2244, 0.2439, 0.8672], ["Sr", "4b", 0.2409, 0.242, 0.3715], ["Pd", "2a", 0.2799, 0, 0.144], ["Pd", "2a", 0.291, 0, 0.6484], ["Pd", "4b", 0.4406, 0.2501, 0.7241], ["Au", "2a", 0.7828, 0, 0.1461], ["Au", "2a", 0.7881, 0, 0.6472]], "relaxed_in": "r²SCAN", "starting_structure": "a calculated one from the Alexandria database"}, "ground_state": {"method": "r²SCAN", "program": "our DFT code", "energy_above_hull_meV_per_atom": 20, "magnetic_order": "none"}, "notes_on_the_results": {"notes": ["At Au1, a coarser mesh of k-points changes the gradient by 7%.", "By Löwdin's projections in our DFT code, Au1's d orbitals hold 9.71 electrons, and dxy + dx²−y² − (dxz + dyz)/2 − dz² is 0.00, with z along the axis of Vzz; Au2's d orbitals hold 9.70 electrons, and dxy + dx²−y² − (dxz + dyz)/2 − dz² is −0.01, with z along the axis of Vzz. These counts move charge from anions to cations, so they compare only between sites with like neighbours, and to about 0.03 electron. A positive imbalance makes Vzz more positive, but uneven p orbitals, which aren't counted, often outweigh it.", "The gradient at Pd1, Pd2 and Pd3 is what is left of large parts that cancel. In our repeats of gradients over 0.3 × 10²¹ V/m² that passed our other checks, our DFT code's and VASP's sizes differed by over a quarter at 3 of 36 sites of Pd.", "The gradient at Au1 and Au2 is less sure than the known error says. Those of linear gold(I) were 11 to 38% too small, and those of square-planar gold(III) up to 1.9 mm/s off, most of all where the measured one is near zero.", "At Sr1, Sr2, Sr3, Sr4, Sr5, Sr6, Pd1, Pd2 and Pd3, a coarser mesh of k-points may change the gradient by up to a quarter, or by 0.04 × 10²¹ V/m² where it is small.", "Where the asymmetry is near 1, Vzz's sign and axis say little."]}, "run_times": {"this_property": ["Our DFT code, r²SCAN single point with electric field gradients (14 atoms, 432 k-points): 2.2 min on 16 vCPUs (Intel Xeon).", "Our DFT code, r²SCAN single point with electric field gradients on a coarser k-mesh as a check (14 atoms, 243 k-points): 83 s on 4 vCPUs (AMD EPYC).", "Our DFT code, r²SCAN single point (14 atoms, 243 k-points): 62 s on 16 vCPUs (AMD EPYC).", "Together these used 57 vCPU-minutes."]}}